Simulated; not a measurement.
{"formula": "KBeSnCl5", "space_group": "C2/c", "property": "Mössbauer parameters", "of": {"nucleus": "119Sn"}, "method": {"name": "r²SCAN+rVV10", "program": "dft", "known_error": "In our tests its isomer shifts missed 27 measured ones by 0.12 mm/s on average, and its splittings were typically a quarter off, and too large for tin(II)."}, "notes": ["The parameters are for atoms at rest. Velocities are for the γ ray of 23.87 keV. The splitting has the sign of eQVzz, for the excited level's tabulated quadrupole moment Q of −132 mb (Stone, IAEA, INDC(NDS)-0833, 2021).", "The isomer shift is against CaSnO₃ or SnO₂, from the density at the nucleus by a straight line that is fitted to the measured shifts of 27 sites. How well it ranks similar crystals hasn't been tested.", "Spin–orbit coupling is left out, which can move the gradients at and beside Sn. In our tests it moved some heavy elements' by next to nothing, and Bi's in Bi₂Se₃ by over half.", "The remaining notes are on the crystal's structure and ground state.", "The gap of a halide in r²SCAN+rVV10 is typically 25 to 35% too narrow, by our tests."], "structure": {"cell": {"a": 8.693, "b": 11.708, "c": 9.485, "beta": 113.97}, "sites": [["K", "4e", 0, 0.3632, 0.25], ["Be", "4e", 0, 0.6884, 0.25], ["Sn", "4a", 0, 0, 0], ["Cl", "4e", 0, 0.1089, 0.25], ["Cl", "8f", 0.1265, 0.2141, 0.6548], ["Cl", "8f", 0.1597, 0.4133, 0.9249]], "relaxed_in": "r²SCAN+rVV10", "starting_structure": "a calculated one from the Alexandria database"}, "values": {"sites": {"Sn": {"isomer_shift_mm_per_s": 4.38, "quadrupole_splitting_mm_per_s": 0.9, "Vzz_1e21_V_per_m2": -10.6, "asymmetry": 0.34, "Vzz_axis": "towards a neighbouring Cl"}}}, "ground_state": {"method": "r²SCAN+rVV10", "program": "dft", "energy_above_hull_meV_per_atom": 65, "magnetic_order": "none"}, "notes_on_the_results": {"notes": ["By Löwdin's projections, Sn's valence shell holds 1.94 s and 1.29 p electrons, of which the p orbital along the axis of Vzz holds 0.48 electrons, and the two across it 0.41 each on average. These counts move charge from anions to cations, so they compare only between sites with like neighbours, and to about 0.03 electron. In our tests an imbalance of under 0.2 electron followed the gradient poorly. In a few test crystals an s electron was worth about +3.6 mm/s of shift, and a p electron −0.4."]}, "run_times": {"this_property": ["r²SCAN+rVV10 single point with electric field gradients (16 atoms, 100 k-points): 11 s on 16 vCPUs (Intel Xeon).", "r²SCAN+rVV10 single point (16 atoms, 100 k-points): 12 s on 16 vCPUs (Intel Xeon).", "Together these used 6.1 vCPU-minutes."]}}